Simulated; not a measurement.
{"formula": "YPd4Au", "space_group": "F-43m", "property": "plasma frequency and Fermi velocity", "method": {"name": "r²SCAN", "program": "The DFT code and BoltzTraP2 26.3.1", "known_error": "In our tests on 28 metals, its plasma frequencies missed the measured ones by 13% in the median and were mostly too high, most of all in the magnets Fe and FeSn, at 1.7 and 2.6 times the measured."}, "notes": ["BoltzTraP2 interpolated the bands from 172 irreducible k-points. The sums over the Fermi surface are at 300 K, without spin–orbit coupling. The plasma frequency is Drude's, unscreened. All electrons are taken to have one mean free path λ, which isn't calculated. Correlations that make electrons heavier are left out."], "values": {"plasma_frequency_eV": 4.73, "rms_fermi_velocity_1e5_m_per_s": 5.52, "resistivity_times_mean_free_path_1e-16_ohm_m2": 12.2}, "structure": {"cell": {"a": 7.468}, "sites": [["Y", "4a", 0, 0, 0], ["Pd", "16e", 0.6246, 0.6246, 0.6246], ["Au", "4c", 0.25, 0.25, 0.25]], "relaxed_in": "r²SCAN", "starting_structure": "a calculated one from the Alexandria database"}, "ground_state": {"method": "r²SCAN", "program": "dft", "energy_above_hull_meV_per_atom": 24, "magnetic_order": "none"}, "notes_on_the_results": {"notes": ["On their own k-mesh, these sums have 0.49 states per eV and atom at the Fermi level."]}, "run_times": {"this_property": ["r²SCAN single point with band energies, 5 runs (6 atoms, 432 k-points): from 8 s (bands at 35 k-points) to 33 s (bands at 320 k-points) on 4 vCPUs (AMD EPYC), summing to 1.7 min.", "BoltzTraP2, band interpolation and Boltzmann transport, 3 runs (6 atoms, 5 bands): from 5 s (35 irreducible k-points) to 5 s (172 irreducible k-points) on 4 vCPUs (AMD EPYC), summing to 15 s.", "Together these used 7.9 vCPU-minutes."]}}